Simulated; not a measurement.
{"formula": "BaCu4Zn9", "space_group": "I4/mcm", "property": "plasma frequency and Fermi velocity", "method": {"name": "r²SCAN", "program": "The DFT code and BoltzTraP2 26.3.1", "known_error": "In our tests on 28 metals, its plasma frequencies missed the measured ones by 13% in the median and were mostly too high, most of all in the magnets Fe and FeSn, at 1.7 and 2.6 times the measured."}, "notes": ["BoltzTraP2 interpolated the bands from 2393 irreducible k-points. The sums over the Fermi surface are at 300 K, without spin–orbit coupling. The plasma frequency is Drude's, unscreened. All electrons are taken to have one mean free path λ, which isn't calculated. Correlations that make electrons heavier are left out."], "structure": {"cell": {"a": 8.524, "c": 11.912}, "sites": [["Ba", "4a", 0, 0, 0.25], ["Cu", "16l", 0.1761, 0.6761, 0.1105], ["Zn", "4d", 0, 0.5, 0], ["Zn", "16k", 0.0661, 0.2029, 0], ["Zn", "16l", 0.1231, 0.6231, 0.3156]], "relaxed_in": "r²SCAN", "starting_structure": "a calculated one from the Alexandria database"}, "values": {"plasma_frequency_eV": 4.15, "rms_fermi_velocity_1e5_m_per_s": 4.96, "resistivity_times_mean_free_path_1e-16_ohm_m2": 15.5, "lowest_plasma_frequency_eV": 3.91, "highest_plasma_frequency_eV": 4.26, "resistivity_times_mean_free_path_along_best_axis_1e-16_ohm_m2": 15.2, "resistivity_times_mean_free_path_along_worst_axis_1e-16_ohm_m2": 16.1}, "ground_state": {"method": "r²SCAN", "program": "dft", "energy_above_hull_meV_per_atom": 0, "magnetic_order": "none"}, "notes_on_the_results": {"notes": ["The plasma frequency is 4.26 eV in the ab plane and 3.91 along c, with a root mean square of 4.15. On their own k-mesh, these sums have 0.41 states per eV and atom at the Fermi level.", "The resistivity times λ is 15.2 × 10⁻¹⁶ Ω m² in the ab plane and 16.1 along c, with a harmonic mean of 15.5."]}, "run_times": {"this_property": ["r²SCAN single point with band energies, 15 runs (28 atoms, 5×5×5 k-mesh): from 21 s (bands at 27 k-points) to 3.4 min (bands at 320 k-points) on 16 vCPUs (Intel Xeon), summing to 28 min.", "BoltzTraP2, band interpolation and Boltzmann transport, 6 runs (28 atoms, 8 bands): from 3 s (27 irreducible k-points) to 49 s (2,393 irreducible k-points) on 4 vCPUs, summing to 73 s.", "Together these used 7.6 vCPU-hours."]}}